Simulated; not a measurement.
{"formula": "VPd6Au5", "space_group": "Immm", "property": "relaxed structure and formation energy", "method": {"name": "r²SCAN", "program": "dft", "known_error": "On magnetic metals in our tests, it missed measured formation enthalpies by 0.08 eV per atom and volumes by 2% on average. Its competing phases and elements may have used any of our builds. Put on one zero, their energies agreed within 0.13 meV per atom in nine of ten, but about one magnetic run in fifty ended in another state."}, "notes": ["A learned potential took the relaxation's first steps, and DFT finished it. No distortion of lower symmetry was looked for, except any that an order of spins or orbitals brings, so the crystal may be unstable against one.", "The values with spin–orbit coupling rest on a further run, with no atom moved and the spins started along c. All the others leave it out.", "The hull is built from a list of measured and predicted phases of these elements, in the same method. Most of those were relaxed by a learned potential and then loosely by DFT, which in a few left the potential's cell as it was.", "In our tests the cohesive energies of 22 transition metals missed by 0.4 eV per atom on average, and a compound carries its elements' errors in proportion.", "The states at the Fermi level are averaged over about 0.1 eV.", "A label such as Pd1 counts that element's sites, in the structure's order.", "The formation energy is relative to bcc V, fcc Pd (ferromagnetic in r²SCAN, unlike the real metal; the moments lower that metal by about 10 meV per Pd atom) and fcc Au.", "Our list of phases has no other structure of this formula, so none was compared.", "r²SCAN can give a metal moments that are too large, or that the real one lacks, and can choose the wrong order."], "caution": "Some of these results are doubtful; see the notes after them.", "structure": {"cell": {"a": 4.052, "b": 7.758, "c": 12.126}, "sites": [["V", "2a", 0, 0, 0], ["Pd", "4h", 0, 0.2574, 0.5], ["Pd", "8l", 0, 0.2452, 0.1637], ["Au", "2d", 0.5, 0, 0.5], ["Au", "4i", 0, 0, 0.3337], ["Au", "4j", 0.5, 0, 0.1639]], "relaxed_in": "r²SCAN", "before_relaxation": {"source": "a guess, made by putting other elements into another crystal's structure, and relaxing or resizing it with learned potentials", "space_group": "Immm", "cell": {"a": 4.025, "b": 7.785, "c": 12.174}, "sites": [["V", "2a", 0, 0, 0], ["Pd", "4h", 0, 0.2609, 0.5], ["Pd", "8l", 0, 0.2437, 0.1622], ["Au", "2d", 0.5, 0, 0.5], ["Au", "4i", 0, 0, 0.3341], ["Au", "4j", 0.5, 0, 0.1648]]}}, "values": {"formation_energy_eV_per_atom": -0.175, "energy_above_hull_meV_per_atom": 0, "cohesive_energy_eV_per_atom": 4.04, "band_gap_eV": 0.0, "states_at_fermi_level_per_eV_per_atom": 0.41, "unenhanced_sommerfeld_coefficient_mJ_per_K2_per_mol_of_atoms": 0.96, "density_g_per_cm3": 14.59, "volume_Å3_per_atom": 15.88, "magnetic_order": "antiferromagnetic", "kind_of_order_is_decided_in_this_method": false, "net_moment_μB_per_formula_unit": 0.0, "formation_energy_with_spin_orbit_eV_per_atom": -0.183, "band_gap_with_spin_orbit_eV": 0.0, "states_at_fermi_level_with_spin_orbit_per_eV_per_atom": 0.43, "dimensions_of_bonding": 3, "is_polar": false, "nearest_neighbours_Å": {"Pd–Au": 2.74, "V–Pd": 2.75}, "neighbours": {"V": "8 Pd (4 at 2.75 and 4 at 2.77 Å) and 4 Au at 2.84 Å [cuboctahedron]", "Pd1": "6 Au (2 at 2.74, 2 at 2.84 and 2 at 2.85 Å), 2 V at 2.77 Å and 4 Pd at 2.84 Å [cuboctahedron]", "Pd2": "1 V at 2.75 Å, 7 Au at 2.78 to 2.88 Å and 4 Pd (2 at 2.84 and 2 at 2.91 Å) [cuboctahedron]", "Au1": "8 Pd (4 at 2.80 and 4 at 2.85 Å) and 4 Au at 2.86 Å [cuboctahedron]", "Au2": "8 Pd (2 at 2.81, 4 at 2.83 and 2 at 2.84 Å) and 4 Au (2 at 2.86 and 2 at 2.89 Å) [cuboctahedron]", "Au3": "8 Pd (2 at 2.74, 4 at 2.78 and 2 at 2.88 Å), 2 V at 2.84 Å and 2 Au at 2.89 Å [cuboctahedron]"}, "lowest_mixture_of_other_formulas": [{"formula": "VPd5Au2", "space_group": "I4/mmm", "share_of_atoms": 0.625, "formation_energy_eV_per_atom": -0.201, "structure_is_by_analogy": true}, {"formula": "Pd3Au8", "space_group": "C2/m", "share_of_atoms": 0.344, "formation_energy_eV_per_atom": -0.099, "structure_is_from": "Alexandria"}, {"formula": "VPd3Au2", "space_group": "Cmmm", "share_of_atoms": 0.031, "formation_energy_eV_per_atom": -0.213, "structure_is_from": "Alexandria"}], "energy_above_that_mixture_meV_per_atom": -9}, "notes_on_the_results": {"notes": ["The relaxed crystal is itself among the listed phases, one built by analogy with a form of ScPd₆Au₅.", "The magnetic order is undecided, since the states that were compared may fill their orbitals differently."]}, "run_times": {"relaxation_and_ground_state": ["The learned potential PET-OMat, first guess at the structure, which DFT may not use (12 atoms): 9 s on 4 vCPUs (Intel Xeon).", "r²SCAN single point, 4 runs (12 atoms): from 11 s (189 k-points, light settings) to 28 s (192 k-points, spin-polarised, light settings) on 4 vCPUs (AMD EPYC), summing to 88 s.", "r²SCAN single point, 7 runs (spin-polarised): from 16 s (12 atoms, 288 k-points, light settings) to 94 s (24 atoms, 240 k-points) on 16 vCPUs (AMD EPYC), summing to 4.7 min.", "r²SCAN relaxation, 4 runs (spin-polarised): from 22 s (12 atoms, 189 k-points, 5 steps) to 1.8 min (24 atoms, 240 k-points, 4 steps) on 16 vCPUs (AMD EPYC), summing to 4.6 min.", "r²SCAN single point with band energies (24 atoms, 240 k-points, bands at 168 k-points, spin-polarised): 2.7 min on 16 vCPUs (AMD EPYC).", "r²SCAN single point with density of states (24 atoms, 54 k-points, 432-point k-mesh for the density of states, spin-polarised): 81 s on 16 vCPUs (AMD EPYC).", "r²SCAN+SOC single point with density of states (24 atoms, 54 k-points, 432-point k-mesh for the density of states): 5.1 min on 16 vCPUs (AMD EPYC).", "Together these used 5.0 vCPU-hours."]}}